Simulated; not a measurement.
{"formula": "Cu2MgSiS4", "space_group": "Pmn2_1", "property": "surface energy and band edges", "of": {"face": "(0 1 0)", "termination": "2 S, with 2 Cu at 0.09 Å beneath it as cut"}, "method": {"name": "r²SCAN on a slab, with HSE06 for the band edges that are marked so", "program": "dft", "known_error": "In our tests on ten faces, ionisation energies were on average 0.4 eV off in HSE06 and 0.8 in r²SCAN, and up to 1.1 and 1.7 too low (MgO), and seven faces' affinities 0.3 and 0.4 eV off on average, and up to 0.9 and 1.2; the surface energy is untested."}, "notes": ["The cut breaks 8.6 Cu–S (2.32 Å) bonds per nm², for the two new faces together.", "The slab is bare and stoichiometric. A learned potential (PET-OMat) chose its cut and starting positions, from which r²SCAN relaxed it, with its middle held. A reconstruction may have been missed.", "The remaining notes are on the crystal's structure and ground state.", "r²SCAN puts Cu's and Ag's filled d levels too high, so such a compound's gap is typically 0.6 to 1.1 eV too narrow, and can close."], "values": {"surface_energy_J_per_m2": 0.27, "ionisation_energy_eV": 5.25, "electron_affinity_eV": 3.03, "ionisation_energy_hse06_eV": 5.95, "electron_affinity_hse06_eV": 2.88, "gap_at_face_eV": 2.22, "tensile_surface_stress_averaged_over_directions_N_per_m": 0.2, "outer_atoms_move_out_from_slab_middle_A": {"S": 0.07}}, "structure": {"cell": {"a": 7.543, "b": 6.405, "c": 6.17}, "sites": [["Cu", "4b", 0.2479, 0.1767, 0], ["Mg", "2a", 0, 0.3438, 0.4894], ["Si", "2a", 0, 0.6782, 0.9919], ["S", "2a", 0, 0.3589, 0.8887], ["S", "2a", 0, 0.6953, 0.3389], ["S", "4b", 0.2284, 0.8381, 0.8691]], "relaxed_in": "r²SCAN", "starting_structure": "a measured one from the Crystallography Open Database", "slab": {"atoms": 48, "thickness_A": 19.2, "surface_cell": {"a": 6.17, "b": 7.54, "gamma": 90.0}}}, "ground_state": {"method": "r²SCAN", "program": "dft", "energy_above_hull_meV_per_atom": 2, "magnetic_order": "none"}, "run_times": {"this_property": ["The learned potential PET-OMat, first guess at the structure, which DFT may not use (16 atoms): 11 s on 4 vCPUs (AMD EPYC).", "The learned potential PET-OMat, screening and relaxations of candidate slabs, 3 runs (at most 128 atoms): from 83 s (1 face) to 5.2 min (15 faces) on 16 vCPUs, summing to 8.3 min.", "r²SCAN relaxation in a fixed cell, 6 runs (cell with vacuum): from 32 s (32 atoms, 9 k-points, 4 steps) to 5.2 min (96 atoms, 3 k-points, 5 steps) on 16 vCPUs, summing to 18 min.", "r²SCAN single point, 7 runs: from 15 s (16 atoms, 48 k-points) to 88 s (64 atoms, 2 k-points, cell with vacuum) on 4 vCPUs (AMD EPYC), summing to 4.9 min.", "r²SCAN single point, 5 runs (cell with vacuum): from 38 s (48 atoms, 12 k-points) to 6.6 min (96 atoms, 8 k-points) on 16 vCPUs, summing to 11 min.", "r²SCAN single point with band energies, 3 runs (cell with vacuum): from 87 s (48 atoms, 12 k-points, bands at 16 k-points) to 24 min (96 atoms, 8 k-points, bands at 14 k-points) on 16 vCPUs, summing to 31 min.", "r²SCAN single point with band energies (16 atoms, 36 k-points, bands at 1 k-point): 8 s on 4 vCPUs (AMD EPYC).", "HSE06 single point with band energies (16 atoms, 36 k-points, bands at 3 k-points): 67 s on 16 vCPUs (AMD EPYC).", "HSE06 single point, 2 runs (4 k-points, cell with vacuum): 2.3 min (32 atoms) and 13 min (48 atoms) on 16 vCPUs (AMD EPYC).", "HSE06 single point (64 atoms, 2 k-points, cell with vacuum): 7.4 min on 32 vCPUs (AMD EPYC).", "Together these used 27 vCPU-hours.", "These runs were for 3 cuts of its faces together."]}}